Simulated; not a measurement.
{"formula": "LiZn2V3O8", "space_group": "C2/c", "property": "band gap", "method": {"name": "HSE06, without phonons or spin–orbit coupling", "program": "dft", "known_error": "In our tests on seven magnetic oxides of Ti or V, HSE06's gap was 0.9 to 2.2 eV wider than the measured one."}, "notes": ["HSE06 can hold up moments and open a false gap in a compound that is really a metal, as many with one d electron or a mixed valence are.", "Coordinates of k are in the reciprocal axes of the conventional cell.", "The remaining notes are on the crystal's structure and ground state.", "r²SCAN+U can choose the wrong magnetic order, or give one to a crystal that really has none."], "caution": "The crystal's structure or ground state is in some doubt; see the notes after the results.", "values": {"band_gap_eV": 2.04, "gap_type": "indirect", "valence_top_at": "zone-boundary point k = (0.5, 0.5, 0)", "conduction_bottom_at": "zone-boundary point k = (0, 0, 0.5)", "least_direct_gap_eV": 2.15, "least_direct_gap_at": "zone-boundary point k = (0.5, 0.5, 0)", "sizes_of_the_largest_moments_within_atomic_spheres_μB": {"V": 1.46}}, "structure": {"cell": {"a": 10.148, "b": 5.897, "c": 10.09, "beta": 108.67}, "sites": [["Li", "4e", 0, 0.7445, 0.25], ["Zn", "8f", 0.0686, 0.25, 0.4397], ["V", "4c", 0.25, 0.25, 0], ["V", "8f", 0.2496, 0.4916, 0.2476], ["O", "8f", 0.1353, 0.2444, 0.1355], ["O", "8f", 0.1399, 0.0176, 0.8697], ["O", "8f", 0.1409, 0.2561, 0.6415], ["O", "8f", 0.1435, 0.4859, 0.8711]], "relaxed_in": "r²SCAN+U (U = 1 eV on V)", "starting_structure": "a calculated one from the Materials Project"}, "ground_state": {"method": "r²SCAN+U", "program": "dft", "energy_above_hull_meV_per_atom": 15, "band_gap_eV": 0.8, "magnetic_order": "antiferromagnetic", "kind_of_order_is_decided_in_this_method": false}, "notes_on_the_results": {"notes": ["The remaining notes are on the crystal's structure and ground state.", "The crystal's relaxation began in space group P1 with 28 atoms in the primitive cell, and ended within 0.03 Å of the higher symmetry of space group C2/c.", "The magnetic order is undecided, since the lowest states are too close to rank with confidence.", "The gap depends on the order: in r²SCAN+U and on the same k-points, another state, with a net moment of 4.0 μB per formula unit, has a gap that is 0.13 eV narrower.", "Against the structure on which the magnetic orders were first compared, the lowest one's relaxation shifts atoms by up to 0.11 Å."]}, "run_times": {"this_property": ["HSE06 single point with band energies (28 atoms, 24 k-points, bands at 5 k-points, spin-polarised): 3.1 min on 16 vCPUs (Intel Xeon)."]}}